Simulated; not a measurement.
{"formula": "Hg2SnSe4", "space_group": "I-4", "property": "band gap under pressure", "method": {"name": "r²SCAN+rVV10, from cells of slightly less and more volume with the shape and atoms relaxed, at 0 K", "program": "dft", "known_error": "In our tests of r²SCAN on nine mostly stiff crystals without moments, the gap's dE/d ln V was on average 1.0 eV from the measured one and its dE/dP 7 meV per GPa, though a soft crystal's error per GPa can be many times that."}, "notes": ["The slopes leave out spin–orbit coupling, which can change them.", "The remaining notes are on the crystal's structure and ground state.", "Without spin–orbit coupling, a narrow gap in r²SCAN+rVV10 of a compound of Sb, Te, Hg or Tl can be too wide as well as too narrow.", "With spin–orbit coupling a gap in r²SCAN+rVV10 is usually too narrow, so it needn't be nearer the real one than the gap without."], "caution": "Some of these results are doubtful; see the notes after them.", "structure": {"cell": {"a": 5.821, "c": 11.62}, "sites": [["Hg", "2a", 0, 0, 0], ["Hg", "2c", 0, 0.5, 0.25], ["Sn", "2b", 0, 0, 0.5], ["Se", "8g", 0.2069, 0.2734, 0.637]], "relaxed_in": "r²SCAN+rVV10", "starting_structure": "a measured one from the Crystallography Open Database"}, "values": {"gap_slope_with_pressure_meV_per_GPa": -16.8, "gap_slope_with_log_volume_eV": 0.59, "least_direct_gap_slope_with_log_volume_eV": 0.59, "hydrostatic_bulk_modulus_GPa": 35.0}, "ground_state": {"method": "r²SCAN+rVV10", "program": "dft", "energy_above_hull_meV_per_atom": 12, "band_gap_eV": 0.56, "band_gap_with_spin_orbit_eV": 0.45, "magnetic_order": "none"}, "notes_on_the_results": {"notes": ["With 2% less and more volume (steps of 0.02 in ln V), and the shape and atoms relaxed, the pressure changes by +0.74 and −0.66 GPa, which is a bulk modulus of 35.0 GPa. Each 1% of volume changes a by 0.26% and c by 0.47%.", "The r²SCAN+rVV10 gap changes by −13 meV when squeezed and by +11 meV when stretched, so dE/d ln V is 0.59 eV and dE/dP is −16.8 meV per GPa.", "The gap stays direct, so the least direct gap has nearly the same slope.", "A slope of under 1 eV in the volume is within the method's error, so even its sign is unsure."]}, "run_times": {"this_property": ["r²SCAN+rVV10 relaxation in a fixed cell, 7 runs (7 atoms, 200 k-points): from 7 s (1 step) to 17 s (4 steps) on 16 vCPUs (AMD EPYC), summing to 79 s.", "r²SCAN+rVV10 single point with band energies, 3 runs (7 atoms, 128 k-points, bands at 44 k-points): 16 to 17 s each on 4 vCPUs (AMD EPYC), summing to 49 s.", "Together these used 24 vCPU-minutes."]}}